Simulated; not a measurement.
{"formula": "ZnCl2·3H2O", "space_group": "P-1", "property": "relaxed structure and formation energy", "method": {"name": "r²SCAN+rVV10", "program": "dft", "known_error": "On molecular and organic crystals with hydrogen in our tests, none with a Hubbard U, it put 14 formation energies 0.1 eV per atom below their measured enthalpies, and made volumes 5% too small, on average. Its competing phases and elements may have used any of our builds. Put on one zero, their energies agreed within 0.13 meV per atom in nine of ten, but about one magnetic run in fifty ended in another state."}, "notes": ["The hull is built from a list of measured and predicted phases of these elements, in the same method. Most of those were relaxed by a learned potential and then loosely by DFT, which in a few left the potential's cell as it was.", "The formation energy leaves out zero-point energy, which matters with so much hydrogen.", "The cohesive energy is relative to free atoms, and not to free molecules.", "A label such as Zn1 counts that element's sites, in the structure's order.", "The formation energy is relative to hcp Zn, O₂ molecules, H₂ molecules and Cl₂ molecules.", "Our list of phases has no other structure of this formula, so none was compared.", "In a crystal of molecules, the gap in r²SCAN+rVV10 was typically 35 to 45% narrower than by G₀W₀ in our tests."], "values": {"formation_energy_eV_per_atom": -1.164, "energy_above_hull_meV_per_atom": 0, "cohesive_energy_eV_per_atom": 3.4, "band_gap_eV": 4.96, "gap_is_direct": true, "least_direct_gap_eV": 4.96, "density_g_per_cm3": 2.24, "volume_Å3_per_atom": 11.76, "magnetic_order": "none", "dimensions_of_bonding": 0, "is_polar": false, "nearest_neighbours_Å": {"O–H": 0.97, "Zn–O": 2.04, "H–Cl": 2.21, "Zn–Cl": 2.24}, "neighbours": {"Zn1 and Zn2": "6 O at 2.04 to 2.12 Å [ZnO₆ octahedron]", "Zn3": "4 Cl at 2.24 to 2.29 Å [ZnCl₄ tetrahedron, angles 104 to 115°]", "O1, O2, O3, O4, O5 and O6": "2 H at 0.97 Å (105 to 108° apart) and 1 Zn at 2.04 to 2.12 Å", "H1, H2, H3, H4, H6, H7, H8 and H11": "1 O at 0.97 Å, facing 1 Cl at 2.26 to 2.43 Å (O–H···Cl 152 to 172°)", "H5, H9, H10 and H12": "1 O at 0.97 Å, facing 1 Cl at 2.21 to 2.24 Å (O–H···Cl 157 to 169°)", "Cl1, Cl2 and Cl4": "3 H at 2.21 to 2.32 Å (bonded to other atoms) and 1 Zn at 2.26 to 2.29 Å", "Cl3": "2 H at 2.21 and 2.24 Å (bonded to other atoms) and 1 Zn at 2.24 Å"}, "lowest_mixture_of_other_formulas": [{"formula": "H2O", "space_group": "R-3", "share_of_atoms": 0.75, "formation_energy_eV_per_atom": -1.067, "structure_is_from": "the Materials Project"}, {"formula": "ZnCl2", "space_group": "P4_2/nmc", "share_of_atoms": 0.25, "formation_energy_eV_per_atom": -1.424, "structure_is_from": "the Materials Project"}], "energy_above_that_mixture_meV_per_atom": -8}, "measured": ["Measured at 208 K: a = 6.442 Å, b = 6.503 Å, c = 14.281 Å, α = 90.63°, β = 99.08° and γ = 95.49° (Wilcox et al., Inorganic Chemistry, 2015; COD 4342129). The relaxed volume is 4.0% smaller. In the measured cell, the relaxed fractional coordinates put every atom but H within 0.18 Å of its measured place, and every H within 0.34 Å. A measured place of H is often rough, above all where it was found with X-rays, which hardly see H and put it too near the atom that it is bonded to.", "Measured: volume 12.25 Å³/atom (208 K, diffraction).", "Measured: volume 12.34 Å³/atom (254 K, diffraction).", "Measured: volume 12.12 Å³/atom (100 K, diffraction)."], "structure": {"cell": {"a": 6.298, "b": 6.513, "c": 14.021, "alpha": 91.69, "beta": 99.3, "gamma": 95.4}, "sites": [["Zn", "1a", 0, 0, 0], ["Zn", "1b", 0, 0, 0.5], ["Zn", "2i", 0.3789, 0.6018, 0.2589], ["O", "2i", 0.075, 0.7097, 0.4571], ["O", "2i", 0.0928, 0.0823, 0.8665], ["O", "2i", 0.0824, 0.7075, 0.9747], ["O", "2i", 0.1076, 0.9517, 0.6465], ["O", "2i", 0.3091, 0.1169, 0.4935], ["O", "2i", 0.3148, 0.0959, 0.0667], ["H", "2i", 0.0123, 0.9065, 0.1913], ["H", "2i", 0.0371, 0.6423, 0.393], ["H", "2i", 0.0781, 0.6619, 0.9077], ["H", "2i", 0.0519, 0.8269, 0.6746], ["H", "2i", 0.178, 0.6318, 0.496], ["H", "2i", 0.2049, 0.1961, 0.8671], ["H", "2i", 0.2114, 0.6601, 0.0119], ["H", "2i", 0.2642, 0.9618, 0.6656], ["H", "2i", 0.3613, 0.2434, 0.0728], ["H", "2i", 0.361, 0.0448, 0.1306], ["H", "2i", 0.3657, 0.0898, 0.4344], ["H", "2i", 0.3556, 0.26, 0.5153], ["Cl", "2i", 0.0319, 0.462, 0.2487], ["Cl", "2i", 0.379, 0.9517, 0.2816], ["Cl", "2i", 0.4206, 0.5337, 0.6168], ["Cl", "2i", 0.4958, 0.5667, 0.1158]], "relaxed_in": "r²SCAN+rVV10", "before_relaxation": {"source": "a measured one from the Crystallography Open Database", "space_group": "P-1", "cell": {"a": 6.442, "b": 6.503, "c": 14.281, "alpha": 90.63, "beta": 99.08, "gamma": 95.49}, "sites": [["Zn", "1a", 0, 0, 0], ["Zn", "1b", 0, 0, 0.5], ["Zn", "2i", 0.3867, 0.601, 0.2585], ["O", "2i", 0.0763, 0.7118, 0.4562], ["O", "2i", 0.0779, 0.1024, 0.8698], ["O", "2i", 0.0917, 0.7121, 0.9691], ["O", "2i", 0.1157, 0.9489, 0.6425], ["O", "2i", 0.2951, 0.1222, 0.4842], ["O", "2i", 0.3086, 0.0934, 0.0623], ["H", "2i", 0.015, 0.891, 0.177], ["H", "2i", 0.035, 0.648, 0.405], ["H", "2i", 0.061, 0.654, 0.916], ["H", "2i", 0.068, 0.838, 0.664], ["H", "2i", 0.152, 0.65, 0.497], ["H", "2i", 0.164, 0.207, 0.865], ["H", "2i", 0.188, 0.657, 0.004], ["H", "2i", 0.24, 0.924, 0.661], ["H", "2i", 0.326, 0.219, 0.077], ["H", "2i", 0.337, 0.076, 0.1206], ["H", "2i", 0.339, 0.111, 0.433], ["H", "2i", 0.353, 0.244, 0.493], ["Cl", "2i", 0.0477, 0.4588, 0.2486], ["Cl", "2i", 0.3838, 0.9507, 0.2799], ["Cl", "2i", 0.4119, 0.5242, 0.6172], ["Cl", "2i", 0.4972, 0.5647, 0.1168]]}}, "notes_on_the_results": {"notes": ["DFT reaches this structure both by itself and after a learned potential has taken the relaxation's first steps. No distortion of lower symmetry was looked for, except any that an order of spins or orbitals brings, so the crystal may be unstable against one.", "The strongest bonds, judged by their lengths, form separate ZnO₆H₁₂ and ZnCl₄ groups, and the shortest contact between those is H–Cl at 2.21 Å. Between atoms other than H it is O–O at 2.95 Å.", "The relaxed crystal is itself among the listed phases, one from the Materials Project, and the Materials Project or the COD lists a sample in its space group.", "No moments survive from a start with parallel spins.", "The band gap is direct, at Γ."]}, "run_times": {"relaxation_and_ground_state": ["The learned potential PET-MAD, first guess at the structure, which DFT may not use (48 atoms): 24 s on 4 vCPUs (Intel Xeon).", "r²SCAN+rVV10 single point, 2 runs (48 atoms, spin-polarised): 13 s (18 k-points) and 14 s (24 k-points) on 16 vCPUs (AMD EPYC).", "r²SCAN+rVV10 relaxation, 4 runs (48 atoms): from 10 s (12 k-points, 7 steps) to 26 s (24 k-points, 8 steps) on 16 vCPUs (AMD EPYC), summing to 68 s.", "r²SCAN+rVV10 single point with band energies, 2 runs (48 atoms, 24 k-points): 12 s (bands at 29 k-points) and 26 s (bands at 78 k-points) on 16 vCPUs (AMD EPYC).", "Together these used 37 vCPU-minutes."]}}